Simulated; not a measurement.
{"material": "amorphous Al₄₄Y₂₃Hf₁₉Ti₁₄ oxide", "family": "amorphous high-κ oxides", "design": {"base": "Al", "second": "Hf", "second_percent": 19, "third": "Y", "third_percent": 23, "fourth": "Ti", "fourth_percent": 14, "nitrogen": 0}, "nominal_atomic_percent": {"Al": 16.51, "Hf": 7.13, "O": 62.48, "Ti": 5.25, "Y": 8.63}, "method": "One cell of this glass, which learned potentials quenched from the melt and DFT then relaxed. One cell's values scatter about the glass's. Springs kept the hot anions from pairing. So fast a quench leaves more disorder than a real glass has, and the composition may really crystallise or unmix. VASP then calculated the cells in r²SCAN+rVV10 at one k-point, without spin. A learned potential proposes how the ions follow a strain or a field, and directions in which it slides are pinned. That can leave one cell's modulus a fifth too high. The moduli are Voigt's averages, an upper bound. Neighbours are counted within 1.32 times the cation's usual distance to its three nearest anions, and their means are over the cations. The mean bond length averages each kind of bond's median. The formation energy is from the elements' crystals and molecules, with no correction. The electrons' responses are plain r²SCAN's. The spectrum is of independent electrons on a finer mesh, with the empty bands raised by HSE06's shift. Tauc's line is fitted where α is 30,000 to 200,000 per cm, and no gap is given where it ends well below the cells' lowest transitions. The index is at 633 nm, from ε∞ in a finite field, with that spectrum's dispersion.", "check_against_measurements": {"summary": "Against measurements on dense films and bulk glasses of oxides and oxynitrides, this method's mean error, and its root-mean-square error in a change, were: density 1% low and 5% (45 cases); Young's modulus 18% low and 21% (29 cases); index 1% high and 3% (34 cases); dielectric constant κ 3% low and 37% (76 cases); Tauc gap 13% low and 23% (31 cases, and 1 with no value). Over amorphous materials of all sorts, they were 1% high and 2% for 50 bond lengths, and 1% high and 13% for 53 coordination numbers. No formation energy or thermal conductivity was compared.", "properties": {"density": {"bar": "met", "least_change_taken_as_resolved": "12%"}, "Young's modulus": {"bar": "missed, with an error in a change of 21% (23% among films), against a bar of 11% and 64% for predicting no change", "least_change_taken_as_resolved": "26%"}, "refractive index": {"bar": "missed, with an error in a change of 4.1% among films, against a bar of 3.5% and 19% for predicting no change", "least_change_taken_as_resolved": "7%"}, "dielectric constant κ": {"bar": "missed, with an error in a change of 37% (45% among films), against a bar of 15% and 90% for predicting no change", "least_change_taken_as_resolved": "57%"}, "Tauc gap": {"bar": "missed, with an error in a change of 23%, against a bar of 9% and 39% for predicting no change", "least_change_taken_as_resolved": "26%"}, "mean bond length": {"bar": "missed, with an error in a change of 2.7% among films, against a bar of 2% and 22% for predicting no change", "least_change_taken_as_resolved": "4%"}, "mean coordination number": {"bar": "missed, with an error in a change of 13% (15% among films), against a bar of 10% and 69% for predicting no change", "least_change_taken_as_resolved": "17%"}}}, "atoms_in_the_cell": {"Al": 17, "Hf": 7, "O": 63, "Ti": 5, "Y": 9}, "density_g_per_cm3": 5.137, "youngs_modulus_gpa": 139.815, "mean_coordination": 5.5, "mean_bond_length_angstrom": 2.02, "formation_energy_ev_per_atom": -3.502, "bulk_modulus_gpa": 106.06, "shear_modulus_gpa": 54.603, "failures": [], "structure_from_the_learned_potential": {"cubic_cell_side_angstrom": 10.69, "positions_angstrom": {"Al": [[0.643, 7.898, 1.036], [3.551, 8.188, 7.754], [8.176, 7.604, 0.996], [2.643, 1.392, 1.344], [9.155, 2.271, 9.292], [10.426, 4.646, 8.31], [4.539, 10.315, 1.718], [4.733, 7.858, 3.135], [9.079, 9.076, 7.057], [6.516, 5.154, 2.318], [3.748, 5.284, 3.491], [0.605, 10.362, 3.184], [9.916, 6.742, 5.865], [9.565, 1.778, 4.428], [5.558, 4.983, 7.697], [10.129, 10.227, 9.916], [9.274, 5.203, 0.458]], "Hf": [[3.569, 0.222, 9.07], [7.751, 6.668, 8.734], [1.66, 7.998, 4.677], [10.36, 2.423, 1.263], [0.776, 8.151, 8.243], [2.443, 5.556, 7.456], [6.123, 7.804, 6.152]], "O": [[1.993, 6.737, 0.959], [0.047, 8.455, 6.262], [2.315, 1.74, 8.407], [4.32, 8.846, 6.286], [7.0, 7.62, 10.328], [6.849, 0.322, 3.13], [1.081, 0.965, 2.083], [4.087, 1.332, 2.334], [6.989, 5.93, 6.891], [9.714, 3.132, 7.92], [9.285, 5.031, 5.611], [6.985, 4.694, 3.967], [6.142, 7.665, 4.188], [4.268, 9.673, 3.564], [9.427, 7.758, 8.32], [8.783, 10.618, 6.207], [8.815, 3.405, 10.688], [6.164, 3.548, 6.743], [8.447, 7.817, 5.718], [1.463, 10.003, 4.676], [7.837, 5.838, 1.408], [4.65, 8.513, 1.473], [4.589, 6.538, 7.394], [6.012, 0.106, 0.67], [5.279, 0.462, 8.118], [9.688, 0.169, 3.68], [2.278, 4.437, 5.829], [8.651, 1.384, 1.462], [8.053, 2.478, 5.113], [2.267, 7.428, 6.561], [6.346, 5.032, 9.281], [6.364, 9.886, 5.688], [2.488, 7.122, 8.961], [3.908, 4.119, 8.002], [9.258, 5.477, 9.372], [1.911, 2.804, 0.522], [4.315, 2.184, 9.985], [8.548, 9.82, 10.555], [4.965, 6.034, 2.333], [3.458, 4.801, 10.671], [7.198, 8.541, 7.781], [0.091, 4.509, 1.077], [0.81, 8.716, 2.583], [2.234, 4.629, 2.818], [0.298, 2.149, 5.4], [4.485, 8.832, 9.216], [4.443, 3.873, 4.218], [0.336, 6.541, 4.464], [3.203, 10.663, 0.399], [1.409, 4.425, 8.905], [6.2, 3.609, 1.572], [5.381, 1.434, 5.231], [9.989, 2.986, 3.155], [7.607, 1.503, 8.98], [10.324, 10.054, 8.172], [0.298, 6.008, 7.29], [8.039, 8.823, 2.198], [3.319, 6.999, 3.951], [2.299, 9.625, 8.002], [0.62, 8.953, 10.295], [9.83, 7.019, 0.76], [10.37, 1.274, 10.131], [3.138, 0.764, 5.996]], "Ti": [[1.942, 4.88, 1.036], [7.619, 4.281, 5.552], [7.682, 10.618, 1.529], [4.516, 10.425, 5.257], [2.895, 3.185, 9.476]], "Y": [[5.854, 2.316, 3.286], [8.0, 9.478, 4.288], [7.032, 1.194, 6.744], [3.896, 2.834, 6.066], [6.38, 3.011, 10.251], [6.564, 9.81, 9.432], [1.004, 0.477, 6.593], [4.095, 7.049, 10.659], [0.546, 4.258, 4.486]]}}, "structure_relaxed_by_dft": {"cubic_cell_side_angstrom": 10.668, "positions_angstrom": {"Al": [[0.663, 7.877, 1.039], [3.54, 8.172, 7.734], [8.172, 7.614, 0.979], [2.644, 1.391, 1.346], [9.131, 2.247, 9.281], [10.396, 4.63, 8.289], [4.534, 10.289, 1.722], [4.711, 7.835, 3.124], [9.061, 9.055, 7.044], [6.509, 5.16, 2.311], [3.737, 5.269, 3.5], [0.607, 10.352, 3.184], [9.892, 6.726, 5.855], [9.541, 1.782, 4.417], [5.545, 4.971, 7.684], [10.113, 10.192, 9.904], [9.26, 5.2, 0.454]], "Hf": [[3.564, 0.214, 9.052], [7.726, 6.659, 8.711], [1.643, 7.995, 4.666], [10.344, 2.43, 1.259], [0.782, 8.127, 8.226], [2.438, 5.545, 7.433], [6.103, 7.786, 6.134]], "O": [[2.011, 6.724, 0.963], [0.049, 8.434, 6.243], [2.295, 1.732, 8.384], [4.3, 8.825, 6.267], [6.97, 7.608, 10.308], [6.815, 0.309, 3.125], [1.082, 0.975, 2.087], [4.091, 1.33, 2.333], [6.976, 5.91, 6.877], [9.672, 3.118, 7.905], [9.265, 5.014, 5.622], [6.982, 4.711, 3.959], [6.119, 7.64, 4.176], [4.245, 9.639, 3.554], [9.411, 7.733, 8.298], [8.774, 10.605, 6.197], [8.803, 3.401, 10.659], [6.154, 3.539, 6.737], [8.423, 7.798, 5.713], [1.454, 9.997, 4.679], [7.828, 5.84, 1.399], [4.645, 8.489, 1.463], [4.59, 6.528, 7.354], [5.995, 0.1, 0.665], [5.262, 0.464, 8.078], [9.661, 0.179, 3.659], [2.288, 4.438, 5.794], [8.612, 1.397, 1.448], [8.015, 2.468, 5.074], [2.259, 7.416, 6.552], [6.313, 5.039, 9.277], [6.343, 9.861, 5.677], [2.496, 7.097, 8.942], [3.905, 4.12, 7.984], [9.232, 5.467, 9.344], [1.908, 2.789, 0.511], [4.299, 2.158, 9.956], [8.541, 9.763, 10.552], [4.944, 6.02, 2.328], [3.46, 4.782, 10.638], [7.184, 8.522, 7.765], [0.1, 4.506, 1.066], [0.817, 8.703, 2.585], [2.238, 4.606, 2.813], [0.298, 2.158, 5.383], [4.48, 8.823, 9.187], [4.452, 3.866, 4.223], [0.328, 6.528, 4.45], [3.194, 10.638, 0.402], [1.4, 4.403, 8.877], [6.19, 3.609, 1.576], [5.366, 1.425, 5.223], [9.956, 2.986, 3.144], [7.586, 1.468, 8.974], [10.295, 10.03, 8.16], [0.303, 5.99, 7.27], [8.015, 8.803, 2.206], [3.303, 6.979, 3.954], [2.289, 9.605, 7.982], [0.638, 8.93, 10.277], [9.824, 7.01, 0.752], [10.352, 1.257, 10.122], [3.122, 0.763, 5.99]], "Ti": [[1.953, 4.873, 1.032], [7.601, 4.275, 5.545], [7.664, 10.601, 1.535], [4.492, 10.404, 5.247], [2.88, 3.172, 9.452]], "Y": [[5.868, 2.322, 3.302], [7.98, 9.459, 4.281], [7.017, 1.191, 6.73], [3.881, 2.814, 6.064], [6.357, 3.002, 10.241], [6.562, 9.802, 9.41], [0.986, 0.489, 6.598], [4.133, 7.016, 10.623], [0.549, 4.259, 4.462]]}}, "run_times": ["melt and quench on the learned potential PET-MAD-S 1.6 (with VASP's single points, to correct its pressure), 6 runs (99 to 104 atoms): 4,657 to 6,939 s each on 4 vCPUs (AMD EPYC).", "r²SCAN+rVV10 relaxation in VASP, 6 runs (99 to 104 atoms): 278 to 752 s each on 16 vCPUs (AMD EPYC).", "r²SCAN response to a field in VASP, 4 runs (99 to 104 atoms): 828 to 2,188 s each on 16 vCPUs (AMD EPYC, Intel Xeon).", "r²SCAN+rVV10 force constants in VASP, 4 runs (99 to 104 atoms): 755 to 1,021 s each on 16 vCPUs (AMD EPYC, Intel Xeon).", "r²SCAN+rVV10 elastic constants in VASP, 6 runs (99 to 104 atoms): 780 to 1,840 s each on 16 vCPUs (AMD EPYC, Intel Xeon).", "HSE06 levels in VASP, 4 runs (99 to 104 atoms): 173 to 310 s each on 16 vCPUs (Intel Xeon).", "r²SCAN optical spectrum in VASP, 4 runs (99 to 104 atoms): 532 to 766 s each on 16 vCPUs (AMD EPYC)."]}